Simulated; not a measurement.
{"formula": "Ta5Mo4", "space_group": "P-3m1", "property": "relaxed structure and formation energy", "method": {"name": "r²SCAN", "program": "dft", "known_error": "On alloys and other crystals with few anions or none in our tests, it missed measured formation enthalpies by 0.05 eV per atom and volumes by 1.5% on average. Its competing phases and elements may have used one too. Put on one zero, their energies agreed within 0.13 meV per atom in nine of ten, but about one magnetic run in fifty ended in another state."}, "notes": ["A learned potential took the relaxation's first steps, and DFT finished it. No distortion of lower symmetry was looked for, except any that an order of spins or orbitals brings, so the crystal may be unstable against one.", "The values with spin–orbit coupling rest on a further run, with no atom moved. All the others leave it out.", "The hull is built from a list of measured and predicted phases of these elements, in the same method. Most of those were relaxed by a learned potential and then loosely by DFT, which in a few left the potential's cell as it was.", "In our tests the cohesive energies of 22 transition metals missed by 0.4 eV per atom on average, and a compound carries its elements' errors in proportion.", "The states at the Fermi level are averaged over about 0.1 eV.", "A label such as Ta1 counts that element's sites, in the structure's order.", "The formation energy is relative to bcc Ta and bcc Mo."], "caution": "Some of these results are doubtful; see the notes after them.", "values": {"formation_energy_eV_per_atom": -0.185, "energy_above_hull_meV_per_atom": 1, "cohesive_energy_eV_per_atom": 7.11, "band_gap_eV": 0.0, "states_at_fermi_level_per_eV_per_atom": 0.78, "unenhanced_sommerfeld_coefficient_mJ_per_K2_per_mol_of_atoms": 1.85, "density_g_per_cm3": 14.16, "volume_Å3_per_atom": 16.79, "magnetic_order": "none", "formation_energy_with_spin_orbit_eV_per_atom": -0.191, "band_gap_with_spin_orbit_eV": 0.0, "states_at_fermi_level_with_spin_orbit_per_eV_per_atom": 0.77, "dimensions_of_bonding": 3, "is_polar": false, "nearest_neighbours_Å": {"Ta–Mo": 2.71, "Mo–Mo": 2.72}, "neighbours": {"Ta1": "8 Mo (6 at 2.79 and 2 at 2.83 Å) and 6 Ta at 3.21 Å", "Ta2": "7 Mo (1 at 2.76, 3 at 2.78 and 3 at 2.82 Å) and 7 Ta (1 at 2.92, 3 at 3.19 and 3 at 3.21 Å)", "Ta3": "7 Mo (1 at 2.71, 3 at 2.75 and 3 at 3.26 Å) and 7 Ta (3 at 2.86, 1 at 2.92 and 3 at 3.19 Å)", "Mo1": "4 Mo (1 at 2.72 and 3 at 3.25 Å) and 10 Ta (7 at 2.75 to 2.83 and 3 at 3.26 Å)", "Mo2": "8 Ta at 2.71 to 2.79 Å and 6 Mo (3 at 3.22 and 3 at 3.25 Å)"}, "lowest_mixture_of_other_formulas": [{"formula": "Ta3Mo2", "space_group": "R-3m", "share_of_atoms": 0.556, "formation_energy_eV_per_atom": -0.177, "structure_is_from": "Alexandria"}, {"formula": "TaMo", "space_group": "Pm-3m", "share_of_atoms": 0.444, "formation_energy_eV_per_atom": -0.199, "structure_is_from": "OQMD"}], "energy_above_that_mixture_meV_per_atom": 1}, "structure": {"cell": {"a": 4.563, "c": 8.38}, "sites": [["Ta", "1a", 0, 0, 0], ["Ta", "2d", "1/3", "2/3", 0.2181], ["Ta", "2d", "1/3", "2/3", 0.5662], ["Mo", "2c", 0, 0, 0.3379], ["Mo", "2d", "1/3", "2/3", 0.889]], "relaxed_in": "r²SCAN", "before_relaxation": {"source": "a guess, made by putting other elements into another crystal's structure, and relaxing or resizing it with learned potentials", "space_group": "P-3m1", "cell": {"a": 4.573, "c": 8.449}, "sites": [["Ta", "1a", 0, 0, 0], ["Ta", "2d", "1/3", "2/3", 0.2158], ["Ta", "2d", "1/3", "2/3", 0.5702], ["Mo", "2c", 0, 0, 0.3402], ["Mo", "2d", "1/3", "2/3", 0.8888]]}}, "notes_on_the_results": {"notes": ["Learned potentials relaxed some other structures of this formula and put them higher, and DFT didn't calculate them, so one may still be lower. The nearest is in space group I4/mmm, and is estimated to lie about 15 meV per atom higher.", "The relaxed crystal is itself among the listed phases, one built by analogy with a form of Ta₂W₃Mo₄.", "No lower state came from starting with parallel or opposed spins."]}, "run_times": {"relaxation_and_ground_state": ["The learned potential PET-MAD, first guess at the structure, which DFT may not use (9 atoms): 13 s on 4 vCPUs (AMD EPYC).", "r²SCAN single point, 10 runs (9 atoms): from 5 s (243 k-points, light settings) to 11 s (243 k-points, spin-polarised, light settings) on 4 vCPUs (AMD EPYC), summing to 84 s.", "r²SCAN single point, 2 runs (18 atoms, 144 k-points, spin-polarised, light settings): 13 to 14 s each on 16 vCPUs (AMD EPYC).", "r²SCAN relaxation (9 atoms, 320 k-points, 6 steps): 8 s on 16 vCPUs (AMD EPYC).", "r²SCAN single point with band energies (9 atoms, 375 k-points, bands at 208 k-points): 11 s on 16 vCPUs (AMD EPYC).", "r²SCAN single point with density of states (9 atoms, 196 k-points, 1,568-point k-mesh for the density of states): 8 s on 16 vCPUs (AMD EPYC).", "r²SCAN+SOC single point with density of states (9 atoms, 196 k-points, 1,568-point k-mesh for the density of states): 25 s on 16 vCPUs (AMD EPYC).", "Together these used 28 vCPU-minutes."]}}